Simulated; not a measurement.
{"material": "amorphous SiO₂/largely crystalline HfO₂ with an oxide layer of Pa, at 3.6×10¹⁴ cations/cm²", "family": "thinner and thicker dipole layers between amorphous silica and largely crystalline hafnia", "design": {"dopant": "Pa", "codopant": null, "share": 50, "cations": 4}, "added_cations_1e14_per_cm2": {"Pa": 3.63}, "method": "Learned potentials made this structure. NEP89 quenched the two films, and PET-MAD relaxed them, and then, with every mass set to 25 u, melted the middle of the stack at 5000 K, held it at 3200 K for 4.5 ps, cooled it to 1400 K in 9 ps and then to 100 K, and relaxed it. r²SCAN at 500 eV (PAW, Γ point, dipole correction) then relaxed it for up to 12 steps, towards 0.12 eV/Å. Atoms tagged 0 stayed where the potentials put them, and those tagged 2 moved as one body. The undoped stacks' and crystalline oxides' values were calculated beforehand in the DFT code, with the same PAW files. A threshold shift is the vacuum step of a blank, which is the same stack with a layer of HfO₂, less this stack's. The blank's layer has as many cations as this one. What HSE06 adds to the blank is taken from a blank with eight. No cell was tested for whether bonds still join the silica to the hafnia.", "check_against_measurements": "At this dose the method failed its check. With La, Al and Y, mean shifts from the blank were 0.165 V off, where predicting no shift gives 0.166, though the three came out in the measured order. From the stack with no layer, which wasn't the check's zero, they were 0.05 V off. The measured values were interpolated or scaled from other doses, and the other elements and quantities are unchecked at this one. No measured shift was compared for Pa.", "limits": "There is no silicon channel, gate metal or fixed charge, and the layer was put at the interface by hand. The potentials have no explicit long-range electrostatics. PET-MAD's energies favour large dipoles more than r²SCAN's do, so it probably exaggerates differences between layers. The slab's free faces can set its gap. The melt's height is fixed by an assumed volume for each oxide, which the added thickness mostly repeats.", "note": "This is one small glass. Its step scatters from glass to glass by 0.6 to 1.2 V, depending on the layer, so only the mean of many is a prediction. A state's shares are as the DFT code divides it among the atoms, and another division would give other shares.", "zero_of_the_shifts": "The blank only adds HfO₂ to HfO₂, which should shift nothing, yet its vacuum step lies 0.21 ± 0.05 V from that of the stack with no layer, for an unknown cause. So the zero of these shifts is unsure by about that much, and those from the blank were mostly more negative than the measured ones.", "threshold_shift_of_all_cells_V": {"mean": -0.233, "standard_error": 0.067, "cells": 126, "mean_from_the_stack_with_no_layer": -0.027}, "r2SCAN": {"vacuum_step_hafnia_less_silica_eV": -1.421, "slab_gap_eV": 2.95, "highest_filled_state_shares": {"O": 0.94, "Si": 0.0, "Hf": 0.04, "Pa": 0.03}, "lowest_empty_state_shares": {"O": 0.12, "Si": 0.0, "Hf": 0.02, "Pa": 0.86}, "threshold_shift_V": 0.03, "largest_force_left_eV_per_angstrom": 0.055, "dopants": {"Pa": {"effective_coordination_number": 5.19, "oxygen_bond_angstrom": 2.154, "share_of_its_oxygens_on_Si": 0.3, "share_of_its_oxygens_on_Hf": 0.75}}, "Si_O_Si_bridges": 41, "oxygens_on_one_Si": 14, "O_O_bonds": 0}, "structure_from_the_learned_potentials": {"cell_angstrom": [10.5, 10.5, 29.0], "elements": "O O O O O O O O O O Si O O Si O Si O Si Si Si O O Si O Si Si O O O O O O O O O Si Si Si Si O O O O Si Si Si Si O O O O O O Si O Si Si Si O Si Si O O O Si O O O O O O O O O Hf O O Hf O O O O Hf Hf O Hf Hf O O O O O O O Hf Hf Hf O O O Hf O O O O Hf O O O O O Hf Hf O O O O Hf O O O Hf Hf O O Hf Hf O O O Hf O Hf O O Hf Hf O Hf O Hf O O O O O Pa O O Pa Pa O O O O O O Pa", "tags": "11111101011001100110110011000111111010000000110010101101010001010100000021221212222211112112111112211221111222121222221121212211222221111121221111111111111111", "positions_angstrom": [[1.736, 1.19, 13.357], [3.653, 4.166, 12.833], [9.218, 9.736, 11.078], [1.116, 0.389, 10.384], [9.809, 5.198, 11.507], [9.611, 1.525, 13.567], [4.453, 9.65, 7.098], [8.152, 0.445, 15.465], [8.537, 1.467, 6.65], [8.401, 7.237, 10.674], [3.143, 1.044, 12.508], [7.376, 3.233, 5.337], [0.946, 4.693, 7.338], [4.287, 3.235, 13.975], [5.836, 0.147, 10.947], [6.876, 3.673, 9.26], [5.668, 2.308, 6.862], [5.054, 9.534, 11.821], [1.483, 1.97, 10.505], [7.638, 4.477, 6.378], [7.527, 4.714, 10.299], [6.971, 2.119, 9.736], [7.037, 1.801, 6.122], [3.736, 7.984, 9.157], [8.986, 1.76, 15.041], [10.225, 10.206, 9.892], [4.227, 7.091, 6.75], [0.634, 2.072, 6.93], [2.06, 8.692, 7.232], [7.847, 8.221, 13.022], [4.331, 1.711, 13.393], [4.167, 5.884, 10.838], [3.364, 3.077, 15.367], [0.378, 2.583, 11.52], [7.946, 4.922, 17.642], [10.15, 5.696, 7.362], [8.936, 8.279, 11.822], [1.544, 3.213, 7.668], [5.978, 0.838, 9.509], [6.539, 0.26, 5.745], [0.088, 8.867, 9.064], [5.784, 6.479, 8.727], [7.687, 3.846, 7.876], [4.573, 2.698, 7.988], [3.687, 5.734, 12.401], [4.817, 7.07, 9.947], [0.469, 8.68, 7.482], [9.09, 5.178, 6.237], [5.383, 8.129, 11.056], [5.279, 3.87, 8.902], [1.639, 7.248, 15.718], [10.352, 9.984, 6.706], [2.936, 1.983, 11.199], [8.37, 9.582, 16.325], [9.738, 0.863, 8.837], [0.478, 2.216, 13.074], [5.798, 6.813, 7.12], [8.834, 5.711, 10.328], [4.536, 1.378, 8.943], [9.944, 0.983, 7.236], [3.575, 8.362, 7.568], [4.709, 6.552, 13.355], [6.461, 5.6, 6.291], [3.509, 10.049, 12.004], [6.073, 9.755, 6.961], [5.493, 9.419, 13.372], [9.519, 5.755, 8.855], [6.605, 8.215, 6.809], [3.15, 3.108, 7.327], [6.627, 10.364, 8.377], [1.504, 2.949, 9.255], [10.481, 7.232, 6.965], [4.746, 1.346, 21.846], [0.899, 4.58, 17.195], [1.244, 8.067, 23.236], [1.242, 9.321, 21.652], [9.72, 8.79, 16.017], [6.493, 5.482, 22.135], [3.818, 2.819, 18.501], [1.246, 6.595, 21.848], [6.492, 4.108, 23.606], [8.24, 9.323, 21.653], [9.994, 5.484, 22.136], [4.746, 2.815, 23.237], [5.036, 0.216, 18.055], [1.221, 4.748, 19.276], [6.874, 1.302, 18.451], [9.892, 5.131, 19.965], [8.244, 6.598, 21.845], [10.026, 8.089, 20.029], [3.476, 10.332, 15.921], [1.247, 4.069, 21.656], [6.649, 10.487, 20.024], [6.409, 2.851, 19.59], [1.349, 3.22, 15.86], [6.568, 6.756, 17.568], [1.408, 8.604, 19.642], [2.996, 1.668, 23.663], [2.994, 4.108, 23.614], [9.92, 0.128, 20.002], [8.133, 4.125, 19.479], [9.989, 1.669, 23.663], [2.996, 6.919, 23.663], [10.256, 1.917, 16.071], [8.505, 7.392, 18.023], [4.808, 4.24, 19.396], [5.657, 3.853, 14.446], [6.493, 9.359, 23.611], [8.244, 1.351, 21.837], [4.744, 6.597, 21.844], [0.837, 2.772, 19.284], [9.992, 0.233, 22.136], [4.001, 1.611, 16.94], [6.493, 6.916, 23.662], [9.994, 6.919, 23.662], [4.75, 9.322, 21.651], [4.741, 4.07, 21.654], [2.994, 0.233, 22.136], [6.998, 6.085, 15.557], [5.368, 5.069, 17.616], [1.243, 1.346, 21.852], [4.737, 9.432, 19.568], [4.746, 8.067, 23.235], [4.842, 7.51, 16.283], [2.994, 9.36, 23.604], [8.244, 2.817, 23.232], [0.288, 5.954, 13.033], [2.907, 10.254, 20.068], [8.244, 4.075, 21.65], [6.498, 1.666, 23.66], [8.243, 8.067, 23.237], [9.992, 4.11, 23.607], [6.496, 0.23, 22.135], [1.955, 1.731, 17.065], [8.202, 3.13, 15.164], [6.747, 4.06, 16.071], [8.31, 8.854, 19.559], [1.16, 9.601, 17.937], [1.244, 2.818, 23.24], [6.007, 2.273, 16.834], [2.995, 5.48, 22.14], [9.989, 9.36, 23.608], [2.168, 6.198, 12.614], [1.138, 6.798, 18.479], [6.564, 5.376, 19.994], [8.35, 10.188, 17.895], [10.262, 6.747, 16.724], [6.292, 8.082, 19.122], [9.931, 5.912, 14.891], [6.217, 7.698, 14.331], [2.987, 8.514, 16.612], [3.056, 5.226, 19.973], [7.04, 8.69, 16.184], [0.756, 3.591, 13.934], [8.673, 2.324, 18.528], [3.402, 8.131, 18.763], [10.313, 7.754, 12.481], [0.176, 1.129, 18.336]]}, "structure_after_r2SCAN": {"cell_angstrom": [10.5, 10.5, 29.0], "elements": "O O O O O O O O O O Si O O Si O Si O Si Si Si O O Si O Si Si O O O O O O O O O Si Si Si Si O O O O Si Si Si Si O O O O O O Si O Si Si Si O Si Si O O O Si O O O O O O O O O Hf O O Hf O O O O Hf Hf O Hf Hf O O O O O O O Hf Hf Hf O O O Hf O O O O Hf O O O O O Hf Hf O O O O Hf O O O Hf Hf O O Hf Hf O O O Hf O Hf O O Hf Hf O Hf O Hf O O O O O Pa O O Pa Pa O O O O O O Pa", "tags": "11111101011001100110110011000111111010000000110010101101010001010100000021221212222211112112111112211221111222121222221121212211222221111121221111111111111111", "positions_angstrom": [[1.952, 1.288, 13.415], [3.92, 4.18, 12.85], [9.295, 9.741, 11.094], [1.165, 0.399, 10.366], [9.86, 5.176, 11.518], [9.824, 1.574, 13.582], [4.453, 9.65, 7.098], [8.464, 0.476, 15.515], [8.537, 1.467, 6.65], [8.451, 7.221, 10.714], [3.317, 1.091, 12.51], [7.376, 3.233, 5.337], [0.946, 4.693, 7.338], [4.611, 3.24, 13.947], [5.873, 0.16, 10.953], [6.876, 3.673, 9.26], [5.668, 2.308, 6.862], [5.139, 9.53, 11.835], [1.58, 1.963, 10.496], [7.638, 4.477, 6.378], [7.546, 4.708, 10.307], [6.972, 2.12, 9.729], [7.037, 1.801, 6.122], [3.736, 7.984, 9.157], [9.295, 1.791, 15.087], [10.266, 10.221, 9.884], [4.227, 7.091, 6.75], [0.634, 2.072, 6.93], [2.06, 8.692, 7.232], [8.055, 8.239, 13.073], [4.565, 1.732, 13.329], [4.243, 5.899, 10.852], [3.714, 3.118, 15.359], [0.54, 2.62, 11.546], [8.379, 5.021, 17.594], [10.15, 5.696, 7.362], [9.076, 8.268, 11.808], [1.544, 3.213, 7.668], [5.978, 0.838, 9.509], [6.539, 0.26, 5.745], [0.088, 8.867, 9.064], [5.784, 6.479, 8.727], [7.687, 3.846, 7.876], [4.573, 2.698, 7.988], [3.86, 5.748, 12.434], [4.84, 7.088, 9.938], [0.469, 8.68, 7.482], [9.09, 5.178, 6.237], [5.432, 8.15, 11.029], [5.279, 3.87, 8.902], [1.982, 7.34, 15.762], [10.352, 9.984, 6.706], [3.048, 1.964, 11.17], [8.741, 9.593, 16.336], [9.738, 0.863, 8.837], [0.68, 2.283, 13.092], [5.798, 6.813, 7.12], [8.867, 5.69, 10.343], [4.536, 1.378, 8.943], [9.944, 0.983, 7.236], [3.575, 8.362, 7.568], [4.894, 6.574, 13.372], [6.461, 5.6, 6.291], [3.607, 10.055, 12.086], [6.073, 9.755, 6.961], [5.666, 9.391, 13.359], [9.519, 5.755, 8.855], [6.605, 8.215, 6.809], [3.15, 3.108, 7.327], [6.627, 10.364, 8.377], [1.504, 2.949, 9.255], [10.481, 7.232, 6.965], [5.229, 1.439, 21.834], [1.303, 4.611, 17.174], [1.727, 8.16, 23.223], [1.724, 9.414, 21.64], [10.097, 8.812, 16.026], [6.976, 5.576, 22.123], [4.189, 2.944, 18.551], [1.729, 6.689, 21.836], [6.975, 4.201, 23.593], [8.723, 9.416, 21.64], [10.476, 5.578, 22.123], [5.229, 2.909, 23.225], [5.451, 0.347, 18.099], [1.7, 4.756, 19.272], [7.293, 1.39, 18.436], [10.372, 5.184, 19.927], [8.726, 6.692, 21.833], [10.469, 8.13, 20.032], [3.861, 10.432, 16.005], [1.73, 4.163, 21.643], [7.119, 10.576, 20.009], [6.86, 2.942, 19.569], [1.7, 3.262, 15.817], [7.005, 6.855, 17.574], [1.83, 8.681, 19.657], [3.478, 1.761, 23.651], [3.476, 4.202, 23.602], [10.433, 0.166, 19.974], [8.596, 4.22, 19.438], [10.472, 1.762, 23.65], [3.478, 7.013, 23.651], [10.63, 1.91, 16.046], [8.93, 7.47, 18.038], [5.26, 4.333, 19.412], [6.016, 3.802, 14.4], [6.976, 9.453, 23.598], [8.727, 1.444, 21.825], [5.227, 6.691, 21.832], [1.24, 2.802, 19.296], [10.474, 0.326, 22.124], [4.374, 1.709, 17.003], [6.975, 7.01, 23.65], [10.476, 7.012, 23.649], [5.233, 9.415, 21.638], [5.224, 4.164, 21.642], [3.476, 0.327, 22.123], [7.271, 6.146, 15.519], [5.788, 5.158, 17.613], [1.726, 1.439, 21.84], [5.184, 9.519, 19.572], [5.228, 8.16, 23.223], [5.171, 7.629, 16.27], [3.477, 9.453, 23.592], [8.727, 2.91, 23.219], [0.433, 5.929, 12.996], [3.38, 10.355, 20.065], [8.727, 4.168, 21.637], [6.981, 1.759, 23.648], [8.726, 8.161, 23.224], [10.475, 4.204, 23.594], [6.979, 0.324, 22.122], [2.316, 1.843, 17.091], [8.559, 3.178, 15.27], [7.062, 4.149, 16.049], [8.763, 8.925, 19.568], [1.621, 9.682, 17.943], [1.727, 2.912, 23.227], [6.354, 2.377, 16.856], [3.478, 5.574, 22.128], [10.472, 9.454, 23.596], [2.33, 6.159, 12.681], [1.574, 6.865, 18.441], [7.042, 5.468, 19.964], [8.781, 10.236, 17.894], [10.649, 6.765, 16.757], [6.724, 8.169, 19.118], [10.263, 5.973, 14.914], [6.431, 7.717, 14.338], [3.325, 8.604, 16.646], [3.513, 5.322, 19.97], [7.422, 8.682, 16.192], [0.965, 3.665, 13.933], [9.107, 2.394, 18.494], [3.831, 8.223, 18.768], [10.478, 7.724, 12.398], [0.558, 1.204, 18.292]]}, "run_times": ["melt and quench of 2 cells with the learned potential PET-MAD, 64 runs (158 atoms): 2,570 to 5,644 s each on 4 vCPUs (AMD EPYC, Intel Xeon).", "r²SCAN relaxation, 128 runs (158 atoms): 248 to 4,506 s each on 16 vCPUs (AMD EPYC, Intel Xeon).", "HSE06 single point, 4 runs (158 atoms): 393 to 903 s each on 16 vCPUs (AMD EPYC, Intel Xeon)."]}